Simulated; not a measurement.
{"formula": "Y4MgRu2Cu", "space_group": "R-3m", "property": "optical response and colour of a metal", "method": {"name": "r²SCAN", "program": "dft", "known_error": "In our tests on 21 metals, its reflectance near 633 nm missed the measured one by 4 percentage points in the median, but by 19 to 28 in copper, TiN and AuAl₂, and in an earlier test by 38 in VN."}, "notes": ["The spectrum is that of independent particles, without local fields or spin–orbit coupling. The free electrons' damping isn't calculated, but taken as 0.1 eV. The transitions between bands are smeared by 0.1 eV, and their lifetimes, which would smooth peaks and dips, are left out.", "A reflectance is a flat surface's at normal incidence, and the colour is that of its mirror reflection in daylight. They and ε are means over polarisations. The film is free-standing and has that mean ε, and the sunlight is AM1.5G. The sphere is far smaller than the wavelength, and a value for a range is a mean over photon energy. The dip is the lowest clear local minimum from 390 to 750 nm, and its place is only rough.", "The lowest plasmon is taken as the first energy at which ε₁ rises through zero with an ε₂ under 2, or under 5 if that zero is sharp. The strongest peak of energy loss can lie far higher. Over 8 eV ε₁ often grazes zero, so the plasmon can be many eV wide, and another zero could have counted. Its energy hasn't been tested against measurement."], "structure": {"cell": {"a": 4.928, "c": 24.198}, "sites": [["Y", "6c", 0, 0, 0.1289], ["Y", "6c", 0, 0, 0.3796], ["Mg", "3a", 0, 0, 0], ["Ru", "6c", 0, 0, 0.252], ["Cu", "3b", 0, 0, 0.5]], "relaxed_in": "r²SCAN", "starting_structure": "a calculated one from the Alexandria database"}, "values": {"unscreened_plasma_energy_of_free_electrons_eV": 4.26, "least_unscreened_plasma_energy_over_polarisations_eV": 4.18, "polarisation_of_plasmon_and_onset": "none, as they are those of the mean ε", "lowest_plasmon_eV": 11.98, "interband_onset_eV": null, "reflectance_percent": {"450 nm": 46, "550 nm": 48, "633 nm": 49, "650 nm": 50}, "permittivity_at_633_nm": {"ε1": 0.42, "ε2": 15}, "dip_in_reflectance": {"wavelength_nm": 560, "reflectance_percent": 47}, "interband_ε2": {"0.5 eV": 41, "0.75 eV": 36, "1 eV": 26, "1.25 eV": 21, "1.5 eV": 19, "2 eV": 15, "3 eV": 11, "5 eV": 8.0}, "colour_CIELAB": {"L*": 75, "a*": -2, "b*": 2, "C*": 3}, "sunlight_absorbed_by_an_opaque_piece_percent": 45, "daylight_through_a_10_nm_film_percent": 29, "width_of_hyperbolic_range_eV": 0.0, "absorption_of_a_small_sphere_in_water_um2_per_um3": {"400 to 700 nm": 18, "700 to 1350 nm": 7.0}, "mean_interband_ε2_from_800_to_2500_nm": 28}, "ground_state": {"method": "r²SCAN", "program": "dft", "energy_above_hull_meV_per_atom": 50, "magnetic_order": "none"}, "notes_on_the_results": {"notes": ["The free electrons' plasma energy is 4.26 eV (4.3 across c and 4.2 along c). The mean ε₁ first rises through zero at 1.91 eV, but with an ε₂ of 15 that is too damped to count as a plasmon. The lowest zero that is sharp, or has little loss, is the plasmon at 11.98 eV.", "The mean ε₂ of the transitions between bands is already over 1 at 0.3 eV, the lowest energy that is looked at, so no onset is given. A clear window, in which it stays under 1 just above the plasmon, is looked for only where the plasmon lies under 5 eV.", "The absorption of a small sphere of it in water has no strong, clear peak between 0.5 and 5 eV, but rises to 68 μm² per μm³ by 5 eV. The sphere's plasmon needs ε₁ near −3.5 and a small ε₂.", "From 3.96 eV to 4.19 eV, ε₁ is negative for one polarisation and positive for another, and that is the widest of several such stretches. But to count as hyperbolic it has to be larger in size than ε₂ in both, and no such range is 0.05 eV wide. Within that stretch it comes nearest at 4.01 eV, where ε is 0.46 + 10i across c and −0.43 + 10i along c."]}, "run_times": {"this_property": ["r²SCAN single point with independent-particle optics (8 atoms, 392 k-points, 134 bands, k·p interpolation between the k-points): 83 s on 4 vCPUs (AMD EPYC)."]}}